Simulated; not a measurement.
{"formula": "La2NiRh3Sb4", "space_group": "P-4m2", "property": "Bader charges", "method": {"name": "r²SCAN, with Bader's analysis of the density", "program": "our DFT code", "known_error": "In our tests on over 100 crystals, our DFT code's and VASP's mean charges of an element differed by 0.01 e in the median, and by about 0.3 e at most, in perchlorates, where our DFT code's match a calculation with all the electrons."}, "notes": ["Sites are numbered by element in the order of the structure's list, and are given only where an element's atoms differ by 0.05 e or more.", "A Bader charge is not an oxidation state: in a salt it's usually smaller, and in an alloy it also counts how the atoms share the space.", "Our own script averages the atoms' charges, and gives any maximum of the density on a bond between two like atoms of a non-metal or metalloid to those atoms.", "Electrons between the atoms, as in an electride, count as an atom's unless the density has a maximum there.", "The values leave out spin–orbit coupling."], "structure": {"cell": {"a": 4.576, "c": 10.29}, "sites": [["La", "2g", 0, 0.5, 0.2421], ["Ni", "1a", 0, 0, 0], ["Rh", "1b", 0.5, 0.5, 0], ["Rh", "2g", 0, 0.5, 0.6223], ["Sb", "1c", 0.5, 0.5, 0.5], ["Sb", "1d", 0, 0, 0.5], ["Sb", "2g", 0, 0.5, 0.8758]], "relaxed_in": "r²SCAN", "starting_structure": "a calculated one from the Alexandria database"}, "values": {"mean_charges_e": {"La": 1.59, "Ni": -0.27, "Rh": -0.9, "Sb": -0.05}, "charges_of_unlike_sites_e": {"Rh1": -0.8, "Rh2": -0.95, "Sb1": 0.11, "Sb2": 0.11, "Sb3": -0.21}, "mean_basin_volumes_Å3": {"La": 22.5, "Ni": 15.8, "Rh": 21.0, "Sb": 22.9}}, "ground_state": {"method": "r²SCAN", "program": "our DFT code", "energy_above_hull_meV_per_atom": 13, "magnetic_order": "none"}, "run_times": {"this_property": ["Our DFT code, r²SCAN single point with Bader charges (10 atoms, 432 k-points): 43 s on 4 vCPUs (AMD EPYC)."]}}